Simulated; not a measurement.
{"what": "Modifying a surface, as before an etch: added H, on bare Mo(211)", "coverage": "4 H atoms in the cell, which is 4.1 per nm², or 1/2 for each (1×1) cell of the unreconstructed face", "series": "The coverage changes, through 1, 2, 4, 6, 8, 12, 16 and 24 in the cell.", "method": "Plane-wave PAW DFT in our DFT code, with a smooth cutoff centred on 570 eV, a shifted 3×4 mesh, a dipole correction, and Gaussian smearing of 0.2 eV, extrapolated to zero. Slabs and gases were relaxed in r²SCAN+rVV10. RPBE and rev-vdW-DF2 are single points on the r²SCAN+rVV10 structures and lattice, and of those only rev-vdW-DF2 has dispersion. The cell keeps the untreated lattice, so a modified layer can be strained. Energies have no zero-point, thermal or spin–orbit terms, and none is a barrier. Each slab's energy had a search for lower electronic states, spin-polarised ones included. Each gas is the lowest of a few shapes, in each functional's own lowest spin, which needn't be the measured ground state.", "starting_surface": "Mo₆₄, over 96.8 Å². The slab was cut from the bulk crystal, with 8 atomic layers. The lowest 3 are held at the bulk's places.", "search": "Basin hopping with short anneals, on the learned potentials PET-MAD-XS and PET-MAD-S (1.6), which have no spin, tried 8,347 structures, with the added atoms on the surface, in its bonds and beneath it. The lowest structures with other added elements were also tried here, first on a learned potential. The surface's own atoms could move, but none was added or lost. A structure didn't count if a molecule had come off (but for a hydride that hydrogen bonds hold), if two like added atoms had bonded, if one lay among the held atoms, or if it stood over 6 Å above the starting top. DFT calculated 11 of them and relaxed 9, with PET-MAD-S choosing the optimiser's steps. 5 others went uncalculated, for want of time. The lowest in this cell needn't be the real surface's form, nor one that it can reach.", "known_errors": "This kind's check against measurements passed for structures, and missed for energies and levels. In r²SCAN+rVV10, 25 bond lengths of adatoms on metals, Si and Ge were off by a mean 1.3% (0.03 Å), and the commonest site was right in all 30 layers, though for I on Ni(100) the lowest structure was a rebuilt one, and not the measured overlayer. It overbound H, O, Cl and I on metals by a mean 12% of the bond to the free atom (0.41 eV in 14 cases, against a mark of 8%), and by 28% in the four with a halogen. On those 14, rev-vdW-DF2 erred by 12% and RPBE by 5%. They take the lowest calculated coverage, which can be below the measured one. In r²SCAN+rVV10, eight changes of a work function, ionisation energy or electron affinity were off by a mean 38% (0.51 eV, against a mark of 25%), and 11 of 12 measured signs were right. The largest error was 87% (2.6 eV), for O on diamond, where the search found a rebuilt layer that the real surface needn't have. Against nine measured enthalpies of reactions among main-group gases, the bare electronic energies were off by a mean 2% (0.16 eV) in r²SCAN+rVV10, 8% in RPBE, 5% in rev-vdW-DF2 and 2% in HSE06. Against four of tungsten's fluorides, which also lack spin–orbit coupling, r²SCAN+rVV10 overbound by a mean 7% (0.9 eV). Removal energies haven't been checked against measurements, and aren't etch rates. They can jump by several eV between coverages, with how well the hole heals. Of about 1,600 whose remaining atoms another calculation also reached, a fifth were over 10% lower with the rest in its lowest known form. RPBE's removal energies can be far below the others'. In one test each on Si, TiN and HfO₂, relaxing the slabs in RPBE at its own volume raised them by 1, 5 and 19% (up to 0.65 eV), which closed under a fifth of that difference. A second search, twice as hard and from another seed, ended over 0.05 eV a cell above or below the first in 3 of 78 plain overlayers, and in 33 of 76 rebuilt layers. Those 33 differed by a median 3% of the mean reaction energy (0.04 eV), and four by over 10%. On the same structures and one k-point, VASP differed from our DFT code by a mean 0.7% in both 173 reaction energies (0.01 eV) and 100 removal energies (0.03 eV).", "doubts": ["Some of these results are doubtful; see the notes after them."], "lowest_structure_in_r²SCAN+rVV10": "The added atoms lie on the surface, and break none of its back bonds.", "reaction_energies_eV (negative is downhill)": [{"reaction": "1/2 H₂(g) → H(surface)", "mean_from_the_starting_surface": {"r²SCAN+rVV10": -0.9, "RPBE": -0.7, "rev-vdW-DF2": -0.79}, "methods_on_its_sign": "they agree", "mean_from_2_to_4_in_the_cell": {"r²SCAN+rVV10": -0.91, "RPBE": -0.71, "rev-vdW-DF2": -0.79}}, {"reaction": "H(g) → H(surface)", "mean_from_the_starting_surface": {"r²SCAN+rVV10": -3.24, "RPBE": -2.99, "rev-vdW-DF2": -3.22}, "methods_on_its_sign": "they agree"}], "taking_off_an_atom": {"about": "The energy to take one atom of the surface into the gas, alone or with ligands from within 5 Å. PET-MAD-S ranked up to 12 unlike atoms that have enough within that reach, mostly with only their own and the nearest others, and DFT relaxed what the easiest of those left behind. That had no further search, so each value is an upper bound on its reaction's energy in this cell. A lone atom was taken from a modified site. Bonds and moves are net changes, since a like atom can drop into the hole. Only these products were tried.", "from_this_surface": [{"leaves_as": "Mo(g)", "its_unpaired_electrons_in_r²SCAN+rVV10": 6, "energy_eV": {"r²SCAN+rVV10": 7.23, "RPBE": 6.75, "rev-vdW-DF2": 7.88}, "methods_on_the_sign": "they agree", "bonds_cut": {"Mo–Mo": 5, "Mo–H": 1}, "net_bonds_gained_by_the_rest": {"Mo–H": 1}, "atoms_tried": 2, "largest_move_of_the_rest_Å": 1.48, "doubts": ["Some of these results are doubtful; see the notes after them."], "notes_on_the_results": {"doubts": ["It's magnetic in r²SCAN+rVV10 (1.1 μB over all atoms) but hardly or not at all in RPBE, so that may be r²SCAN's known excess of magnetism."]}}], "from_the_starting_surface": [{"leaves_as": "Mo(g)", "its_unpaired_electrons_in_r²SCAN+rVV10": 6, "energy_eV": {"r²SCAN+rVV10": 7.0, "RPBE": 6.47, "rev-vdW-DF2": 7.65}, "methods_on_the_sign": "they agree", "bonds_cut": {"Mo–Mo": 5}, "atoms_tried": 3, "largest_move_of_the_rest_Å": 0.06, "doubts": ["Some of these results are doubtful; see the notes after them."], "notes_on_the_results": {"doubts": ["It's magnetic in r²SCAN+rVV10 (1.6 μB over all atoms) but hardly or not at all in RPBE, so that may be r²SCAN's known excess of magnetism.", "In r²SCAN+rVV10 the program warned of: unconfirmed state.", "In RPBE the program warned of: unconfirmed state.", "In rev-vdW-DF2 the program warned of: unconfirmed state."]}}]}, "the_modified_layer": {"about": "All in r²SCAN+rVV10, as means over each group. For the surface's own atoms, two numbers are the values before and after the modification. Bonds are judged by distance. A back bond joins two of the starting surface's atoms, other than H and terminal groups, and counts as broken once it's 25% longer or another atom has gone into it. ICOHP (more negative for a stronger covalent bond, and not a bond energy) and the bond order ICOBI come from our DFT code's own, still provisional projection, and compare only between bonds of the same elements. Bader's charges are left out where their basins are in doubt. Löwdin's depend on the projection, and show only trends.", "added_atoms": [{"atoms": "4 H, bonded to 2 Mo", "height_over_those_Å": 1.32, "Bader_charge_e": -0.5, "Löwdin_charge_e": -0.28, "H–Mo": {"length_Å": 1.897, "ICOHP_eV": -2.15, "ICOBI": 0.33}}], "lowest_and_highest_added_atom_over_the_starting_top_Å": [1.36, 1.36], "mean_distance_to_the_nearest_like_added_atom_Å": {"H": 5.21}, "the_surface's_atoms": [{"atoms": "8 Mo, bonded to 1 H of the added atoms", "rise_Å": 0.04, "Bader_charge_e": [-0.16, 0.1], "change_of_Löwdin_charge_e": 0.13, "back_bonds_an_atom": {"before": 5.0, "kept": 5.0}, "kept_back_bonds": {"to": "Mo", "length_Å": [2.644, 2.663], "ICOHP_eV": [-2.58, -2.41], "ICOBI": [0.743, 0.691]}}], "broken_back_bonds_in_the_cell": 0, "the_cell's_net_and_summed_absolute_moments_μB": {"before": [0.0, 1.5], "after": [0.0, 0.6], "note": "0.6 of that last sum lies on the held atoms at the slab's back, and not in the modified layer."}}, "levels_eV": {"work_function_before_and_after": {"r²SCAN+rVV10": [4.2, 4.6], "RPBE": [3.93, 4.38], "rev-vdW-DF2": [4.35, 4.76]}, "its_change": {"r²SCAN+rVV10": 0.4, "RPBE": 0.45, "rev-vdW-DF2": 0.41}}, "other_structures": {"others_that_r²SCAN+rVV10_relaxed_to_within_0.01_to_0.2_eV_a_cell": 5, "some_with_other_sites_or_bonds (which needn't be the next lowest)": [{"r²SCAN+rVV10_energy_above_this_one_eV_a_cell": 0.5, "added_atoms": "3 H bonded to 3 Mo; 1 H bonded to 2 Mo. Broken bonds of the surface's own: 0."}, {"r²SCAN+rVV10_energy_above_this_one_eV_a_cell": 1.3, "added_atoms": "3 H bonded to 2 Mo; 1 H bonded to 4 Mo, with at least one of those over 0.6 Å above it. Broken bonds of the surface's own: 0."}]}, "structure": {"about": "Relaxed in r²SCAN+rVV10, in Cartesian Å, and without its 32 deepest atoms.", "cell": [[10.891, 0.0, 0.0], [0.0, 8.893, 0.0], [0.0, 0.0, 28.0]], "added": ["H 2.26 4.45 12.14", "H 4.99 0.01 12.14", "H 10.43 0.01 12.14", "H 7.71 4.46 12.14"], "others": ["Mo 3.60 0.00 10.85", "Mo 6.32 4.45 10.85", "Mo 9.04 0.00 10.85", "Mo 0.88 4.45 10.85", "Mo 3.60 4.45 10.80", "Mo 6.32 0.00 10.80", "Mo 9.05 4.45 10.80", "Mo 0.88 0.00 10.80", "Mo 1.80 6.67 9.71", "Mo 4.52 2.23 9.71", "Mo 7.24 6.67 9.71", "Mo 7.24 2.22 9.71", "Mo 9.97 2.23 9.71", "Mo 4.52 6.66 9.71", "Mo 9.97 6.66 9.71", "Mo 1.80 2.22 9.71", "Mo 5.50 8.89 8.42", "Mo 8.23 4.45 8.42", "Mo 0.06 8.89 8.42", "Mo 2.78 4.45 8.42", "Mo 5.49 4.45 8.38", "Mo 0.04 4.45 8.38", "Mo 8.21 0.00 8.38", "Mo 2.76 0.00 8.38", "Mo 9.10 6.67 7.16", "Mo 3.65 6.67 7.16", "Mo 6.37 2.23 7.16", "Mo 9.10 2.22 7.16", "Mo 3.65 2.22 7.16", "Mo 6.37 6.66 7.16", "Mo 0.93 2.23 7.16", "Mo 0.93 6.66 7.16"]}, "notes_on_the_results": {"doubts": ["It's magnetic in r²SCAN+rVV10 (0.6 μB over all atoms) but hardly or not at all in RPBE, so that may be r²SCAN's known excess of magnetism.", "Of the starting surface: It's magnetic in r²SCAN+rVV10 (1.5 μB over all atoms) but hardly or not at all in RPBE, so that may be r²SCAN's known excess of magnetism."]}, "run_times": ["r²SCAN+rVV10 relaxation of the starting surface in our DFT code, with other functionals' single points (64 atoms): 2,673 s on 32 vCPUs (AMD EPYC).", "r²SCAN+rVV10 relaxations of a gas in our DFT code, with other functionals' single points, 3 runs (1 to 2 atoms): 29 to 924 s each on 8 vCPUs (AMD EPYC).", "relaxations with the treatment undone, on the learned potential PET-MAD-S (1.6): 21 s on 32 vCPUs (AMD EPYC 9755).", "r²SCAN+rVV10 relaxations of the surfaces that products leave behind, in our DFT code, with other functionals' single points, 2 runs (63 to 67 atoms): 2,198 to 5,773 s each on 32 vCPUs (AMD EPYC).", "basin hopping on the learned potentials PET-MAD-XS and PET-MAD-S (1.6), 2 runs (68 atoms): 614 to 763 s each on 16 vCPUs (AMD EPYC).", "r²SCAN+rVV10 relaxations of a coverage's candidates in our DFT code, with other functionals' single points (68 atoms): 19,791 s on 32 vCPUs (AMD EPYC).", "relaxations with a learned potential, and not DFT (68 atoms): 1 s on one shared H100."]}